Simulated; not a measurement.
{"formula": "C10H15NO2S", "space_group": "P2_1", "property": "Bader charges", "method": {"name": "r²SCAN+rVV10, with Bader's analysis of the density", "program": "our DFT code", "known_error": "In our tests on over 100 crystals, our DFT code's and VASP's mean charges of an element differed by 0.01 e in the median, and by about 0.3 e at most, in perchlorates, where our DFT code's match a calculation with all the electrons."}, "notes": ["Sites are numbered by element in the order of the structure's list, and are given only where an element's atoms differ by 0.05 e or more.", "A Bader charge is not an oxidation state: in a salt it's usually smaller, and in an alloy it also counts how the atoms share the space.", "Our own script averages the atoms' charges, and gives any maximum of the density on a bond between two like atoms of a non-metal or metalloid to those atoms.", "The remaining notes are on the crystal's structure and ground state.", "In a crystal of molecules, the gap in r²SCAN+rVV10 was typically 35 to 45% narrower than by G₀W₀ in our tests."], "values": {"mean_charges_e": {"C": 0.01, "H": 0.11, "O": -1.29, "N": -1.61, "S": 2.35}, "charges_of_unlike_sites_e": {"C1": -0.02, "C2": -0.23, "C3": -0.01, "C4": 0.63, "C5": -0.05, "C6": -0.04, "C7": -0.04, "C8": -0.02, "C9": -0.04, "C10": -0.03, "H1": 0.1, "H2": 0.47, "H3": 0.05, "H4": 0.63, "H5": 0.01, "H6": 0.05, "H7": 0.04, "H8": 0.01, "H9": 0.04, "H10": 0.07, "H11": 0.03, "H12": 0.08, "H13": 0.04, "H14": 0.04, "H15": 0.05, "O1": -1.38, "O2": -1.21}, "mean_basin_volumes_Å3": {"C": 10.0, "H": 5.9, "O": 17.3, "N": 17.9, "S": 7.3}}, "structure": {"cell": {"a": 6.727, "b": 6.198, "c": 12.265, "beta": 101.33}, "sites": [["C", "2a", 0.1048, 0.0117, 0.3732], ["C", "2a", 0.1234, 0.8367, 0.3042], ["C", "2a", 0.1826, 1, 0.4862], ["C", "2a", 0.2251, 0.6465, 0.3478], ["C", "2a", 0.2574, 0.2785, 0.8487], ["C", "2a", 0.2608, 0.0481, 0.8063], ["C", "2a", 0.2798, 0.8114, 0.5301], ["C", "2a", 0.3006, 0.6376, 0.4625], ["C", "2a", 0.3507, 0.2922, 0.9725], ["C", "2a", 0.3623, 0.4334, 0.7816], ["H", "2a", 0.0325, 0.1576, 0.3364], ["H", "2a", 0.0631, 0.6776, 0.0237], ["H", "2a", 0.1684, 0.1375, 0.5387], ["H", "2a", 0.2063, 0.5187, 0.2064], ["H", "2a", 0.1815, 0.0349, 0.7199], ["H", "2a", 0.1921, 0.9352, 0.8562], ["H", "2a", 0.2876, 0.1715, 0.0211], ["H", "2a", 0.3004, 0.4208, 0.6926], ["H", "2a", 0.3305, 0.4516, 1.0061], ["H", "2a", 0.345, 0.8012, 0.6181], ["H", "2a", 0.3498, 0.6, 0.8079], ["H", "2a", 0.3781, 0.4919, 0.496], ["H", "2a", 0.4187, 0.0018, 0.8098], ["H", "2a", 0.5133, 0.2633, 0.9819], ["H", "2a", 0.5228, 0.3904, 0.7958], ["O", "2a", 0.0022, 0.0914, 0.1327], ["O", "2a", 0.254, 0.4759, 0.2862], ["N", "2a", 0.1288, 0.7025, 0.1054], ["S", "2a", 0.0093, 0.863, 0.1632]], "relaxed_in": "r²SCAN+rVV10", "starting_structure": "a measured one from the Crystallography Open Database"}, "ground_state": {"method": "r²SCAN+rVV10", "program": "our DFT code", "energy_above_hull_meV_per_atom": 183, "magnetic_order": "none"}, "notes_on_the_results": {"notes": ["The remaining notes are on the crystal's structure and ground state.", "Its volume ends 8% smaller than in the measured structure from which it began. The calculation leaves out thermal and zero-point expansion."]}, "run_times": {"this_property": ["Our DFT code, r²SCAN+rVV10 single point with Bader charges (58 atoms, 90 k-points): 36 s on 16 vCPUs (AMD EPYC)."]}}